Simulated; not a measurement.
{"formula": "Ba2(C2HO4)2(C2O4)·2H2O", "space_group": "P2_1/c", "property": "relaxed structure and formation energy", "method": {"name": "r²SCAN+rVV10", "program": "dft", "known_error": "On molecular and organic crystals with hydrogen in our tests, none with a Hubbard U, it put 14 formation energies 0.1 eV per atom below their measured enthalpies, and made volumes 5% too small, on average. Its competing phases and elements may have used any of our builds. Put on one zero, their energies agreed within 0.13 meV per atom in nine of ten, but about one magnetic run in fifty ended in another state."}, "notes": ["A learned potential took the relaxation's first steps, and DFT finished it. No distortion of lower symmetry was looked for, except any that an order of spins or orbitals brings, so the crystal may be unstable against one.", "The hull is built from a list of measured and predicted phases of these elements, in the same method. Most of those were relaxed by a learned potential and then loosely by DFT, which in a few left the potential's cell as it was.", "The formation energy leaves out zero-point energy, which matters with so much hydrogen.", "A label such as H1 counts that element's sites, in the structure's order.", "The formation energy is relative to bcc Ba, H₂ molecules, graphite and O₂ molecules.", "Our list of phases has no other structure of this formula, so none was compared.", "The gap in r²SCAN+rVV10 is typically 20 to 30% too narrow, by our tests."], "structure": {"cell": {"a": 5.659, "b": 18.056, "c": 8.054, "beta": 126.64}, "sites": [["Ba", "4e", 0.1573, 0.0855, 0.3844], ["H", "4e", 0.1304, 0.6025, 0.8373], ["H", "4e", 0.2289, 0.5663, 0.7068], ["H", "4e", 0.3104, 0.7466, 0.8363], ["C", "4e", 0.1075, 0.2336, 0.667], ["C", "4e", 0.3687, 0.2299, 0.1829], ["C", "4e", 0.4833, 0.5158, 0.5828], ["O", "4e", 0.0705, 0.166, 0.6324], ["O", "4e", 0.0425, 0.7232, 0.3066], ["O", "4e", 0.2592, 0.5548, 0.5162], ["O", "4e", 0.2478, 0.5626, 0.8373], ["O", "4e", 0.3208, 0.0001, 0.7312], ["O", "4e", 0.433, 0.165, 0.2292], ["O", "4e", 0.5066, 0.2233, 0.6438]], "relaxed_in": "r²SCAN+rVV10", "before_relaxation": {"source": "a calculated one from the Materials Project", "space_group": "P2_1/c", "cell": {"a": 5.76, "b": 18.311, "c": 8.241, "beta": 125.53}, "sites": [["Ba", "4e", 0.1462, 0.0841, 0.3773], ["H", "4e", 0.1519, 0.6044, 0.8459], ["H", "4e", 0.2439, 0.5662, 0.7138], ["H", "4e", 0.3423, 0.7499, 0.8515], ["C", "4e", 0.0752, 0.2351, 0.648], ["C", "4e", 0.3325, 0.2277, 0.1644], ["C", "4e", 0.4842, 0.5156, 0.5818], ["O", "4e", 0.0349, 0.1681, 0.6073], ["O", "4e", 0.0695, 0.7229, 0.3191], ["O", "4e", 0.2586, 0.5517, 0.5201], ["O", "4e", 0.2664, 0.5644, 0.8444], ["O", "4e", 0.3173, 0.0028, 0.737], ["O", "4e", 0.3926, 0.163, 0.2112], ["O", "4e", 0.4737, 0.2271, 0.6262]]}}, "values": {"formation_energy_eV_per_atom": -1.551, "energy_above_hull_meV_per_atom": 54, "cohesive_energy_eV_per_atom": 5.29, "band_gap_eV": 3.23, "gap_is_direct": false, "least_direct_gap_eV": 3.37, "density_g_per_cm3": 2.9, "volume_Å3_per_atom": 11.79, "magnetic_order": "none", "dimensions_of_bonding": 3, "is_polar": false, "nearest_neighbours_Å": {"H–O": 0.98, "C–O": 1.22, "Ba–O": 2.68}, "neighbours": {"Ba": "9 O at 2.68 to 3.09 Å", "H1 and H2": "1 O at 0.98 to 0.99 Å, facing 1 O at 1.66 to 1.73 Å (O–H···O 165 to 171°)", "H3": "1 O at 1.04 Å, facing 1 O at 1.49 Å (O–H···O 177°)", "C1, C2 and C3": "2 O at 1.22 to 1.31 Å (126 to 127° apart) and 1 C at 1.55 to 1.56 Å", "O1, O2, O3 and O6": "1 C at 1.22 to 1.26 Å and 1 Ba at 2.68 to 2.90 Å", "O4": "2 H at 0.98 and 0.99 Å (108° apart) and 2 Ba at 2.74 and 2.79 Å (Ba–O–Ba 106°)", "O5": "1 C at 1.25 Å and 2 Ba at 2.75 and 2.82 Å", "O7": "1 H at 1.04 Å, 1 C at 1.31 Å and 1 Ba at 3.09 Å"}, "lowest_mixture_of_other_formulas": [{"formula": "BaCO3", "space_group": "Pnma", "share_of_atoms": 0.357, "formation_energy_eV_per_atom": -2.494, "structure_is_from": "the Materials Project"}, {"formula": "H2O", "space_group": "R-3", "share_of_atoms": 0.321, "formation_energy_eV_per_atom": -1.067, "structure_is_from": "the Materials Project"}, {"formula": "CO2", "space_group": "Pa-3", "share_of_atoms": 0.268, "formation_energy_eV_per_atom": -1.384, "structure_is_from": "the Materials Project"}, {"formula": "C", "share_of_atoms": 0.054}], "energy_above_that_mixture_meV_per_atom": 54}, "notes_on_the_results": {"notes": ["Through its 9 O, Ba shares edges with 2 Ba. That count leaves out C.", "The relaxed crystal is itself among the listed phases, one from the Materials Project, and the Materials Project or the COD lists a sample in its space group.", "No moments survive from a start with parallel spins.", "The band gap is indirect, from the zone-boundary point k = (0, 0.5, 0.5) to Γ. The least direct gap lies at a point near k = (0.06, 0.08, 0.26). Here k is in the reciprocal axes of the conventional cell."]}, "run_times": {"relaxation_and_ground_state": ["The learned potential PET-MAD, first guess at the structure, which DFT may not use (56 atoms): 66 s on 4 vCPUs (AMD EPYC).", "r²SCAN+rVV10 single point, 2 runs (56 atoms): 22 s (16 k-points, spin-polarised) and 23 s (72 k-points) on 16 vCPUs (AMD EPYC).", "r²SCAN+rVV10 relaxation (56 atoms, 16 k-points, 9 steps): 27 s on 16 vCPUs (AMD EPYC).", "r²SCAN+rVV10 single point with band energies, 3 runs (56 atoms, 16 k-points): from 16 s (bands at 15 k-points) to 32 s (bands at 60 k-points) on 16 vCPUs (AMD EPYC), summing to 80 s.", "Together these used 45 vCPU-minutes."]}}